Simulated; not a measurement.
{"formula": "Ca3Fe7Si6O24", "space_group": "P1", "property": "band gap", "method": {"name": "HSE06, without phonons or spin–orbit coupling", "program": "dft", "known_error": "In our tests on 44 magnetic insulators of 3d metals, HSE06 missed the measured gap, mostly an edge of absorption, by 0.7 eV on average, and was usually too wide."}, "notes": ["The least direct gap is taken within one spin.", "HSE06's band edges were sought on its k-mesh, at points where the ground state's bands lie at or near their edges, and where its own levels pointed to a narrower gap. So a place that symmetry doesn't fix is usually taken from those bands, and is only rough.", "Coordinates of k are in the reciprocal axes of the conventional cell.", "The remaining notes are on the crystal's structure and ground state.", "r²SCAN+U can choose the wrong magnetic order, or give one to a crystal that really has none.", "With a U, an order of the d orbitals can distort a crystal far more than it really does."], "structure": {"cell": {"a": 10.313, "b": 10.319, "c": 10.323, "alpha": 109.47, "beta": 109.45, "gamma": 109.44}, "sites": [["Ca", "1a", 0, 0, 0], ["Ca", "1a", 0.0002, 0.125, 0.3748], ["Ca", "1a", 0.1251, 0.1252, 0.7492], ["Ca", "1a", 0.2499, 0.4993, 0.7493], ["Ca", "1a", 0.2502, 0.8747, 0.8746], ["Ca", "1a", 0.6254, 0.8749, 0.9998], ["Fe", "1a", 0.1287, 0.6211, 0.2558], ["Fe", "1a", 0.3744, 0.7494, 0.1295], ["Fe", "1a", 0.376, 0.7501, 0.6201], ["Fe", "1a", 0.3801, 0.2543, 0.1287], ["Fe", "1a", 0.3815, 0.2492, 0.6242], ["Fe", "1a", 0.5009, 0.6222, 0.3727], ["Fe", "1a", 0.5015, 0.9974, 0.4965], ["Fe", "1a", 0.6239, 0.3752, 0.4982], ["Fe", "1a", 0.7515, 0.377, 0.8782], ["Fe", "1a", 0.752, 0.5072, 0.2544], ["Fe", "1a", 0.8689, 0.2505, 0.6248], ["Fe", "1a", 0.8705, 0.7457, 0.6208], ["Fe", "1a", 0.8744, 0.2555, 0.1247], ["Fe", "1a", 0.876, 0.7445, 0.1251], ["Si", "1a", 0.1233, 0.8707, 0.4956], ["Si", "1a", 0.124, 0.3776, 0.002], ["Si", "1a", 0.2529, 0.3785, 0.3745], ["Si", "1a", 0.2545, 0.0018, 0.2535], ["Si", "1a", 0.5023, 0.1266, 0.8726], ["Si", "1a", 0.5039, 0.4993, 0.0018], ["Si", "1a", 0.6243, 0.1268, 0.2533], ["Si", "1a", 0.626, 0.621, 0.748], ["Si", "1a", 0.7461, 0.8725, 0.3748], ["Si", "1a", 0.7478, 0.0018, 0.748], ["Si", "1a", 0.9962, 0.6212, 0.873], ["Si", "1a", 0.998, 0.5003, 0.4958], ["O", "1a", 0.0715, 0.2421, 0.2307], ["O", "1a", 0.0721, 0.9534, 0.2155], ["O", "1a", 0.0788, 0.341, 0.8207], ["O", "1a", 0.079, 0.8646, 0.633], ["O", "1a", 0.171, 0.0527, 0.533], ["O", "1a", 0.171, 0.2423, 0.01], ["O", "1a", 0.1785, 0.6595, 0.9207], ["O", "1a", 0.1793, 0.6438, 0.6332], ["O", "1a", 0.2607, 0.046, 0.1161], ["O", "1a", 0.2623, 0.3408, 0.5187], ["O", "1a", 0.2648, 0.8305, 0.4966], ["O", "1a", 0.2683, 0.5576, 0.1439], ["O", "1a", 0.2886, 0.5588, 0.4141], ["O", "1a", 0.2934, 0.8597, 0.2524], ["O", "1a", 0.3675, 0.1357, 0.9202], ["O", "1a", 0.3676, 0.3549, 0.8206], ["O", "1a", 0.3935, 0.3775, 0.3334], ["O", "1a", 0.3959, 0.1495, 0.4316], ["O", "1a", 0.465, 0.6428, 0.0107], ["O", "1a", 0.465, 0.9452, 0.8281], ["O", "1a", 0.4807, 0.9454, 0.1159], ["O", "1a", 0.482, 0.6594, 0.7384], ["O", "1a", 0.4968, 0.1581, 0.7257], ["O", "1a", 0.5024, 0.4599, 0.1434], ["O", "1a", 0.5656, 0.8358, 0.3351], ["O", "1a", 0.5677, 0.8581, 0.6061], ["O", "1a", 0.5843, 0.2679, 0.2527], ["O", "1a", 0.5881, 0.442, 0.7154], ["O", "1a", 0.6619, 0.1584, 0.4321], ["O", "1a", 0.6654, 0.6221, 0.6065], ["O", "1a", 0.6823, 0.2682, 0.0164], ["O", "1a", 0.6841, 0.539, 0.0377], ["O", "1a", 0.7478, 0.7316, 0.4154], ["O", "1a", 0.7528, 0.148, 0.715], ["O", "1a", 0.7687, 0.137, 0.2153], ["O", "1a", 0.7699, 0.7583, 0.9292], ["O", "1a", 0.7843, 0.8637, 0.231], ["O", "1a", 0.7847, 0.046, 0.9292], ["O", "1a", 0.8547, 0.443, 0.7257], ["O", "1a", 0.8573, 0.5414, 0.4964], ["O", "1a", 0.8825, 0.0537, 0.5191], ["O", "1a", 0.8827, 0.9544, 0.7391], ["O", "1a", 0.9594, 0.6233, 0.0164], ["O", "1a", 0.9657, 0.4628, 0.3168], ["O", "1a", 0.9759, 0.7291, 0.3172], ["O", "1a", 0.9797, 0.3741, 0.0381], ["O", "1a", 0.9878, 0.3557, 0.5331], ["O", "1a", 0.9894, 0.7584, 0.8286]], "relaxed_in": "r²SCAN+U (U = 2.5 eV on Fe)", "starting_structure": "a calculated one from the Materials Project"}, "values": {"band_gap_eV": 2.24, "gap_type": "indirect", "valence_top_at": "zone-boundary point k = (0, 0.5, 0)", "conduction_bottom_at": "Γ", "least_direct_gap_eV": 2.27, "least_direct_gap_at": "near k = (0.06, 0.11, 0.06)", "sizes_of_the_largest_moments_within_atomic_spheres_μB": {"Fe": 4.09, "O": 0.12}}, "ground_state": {"method": "r²SCAN+U", "program": "dft", "energy_above_hull_meV_per_atom": 25, "band_gap_eV": 1.74, "magnetic_order": "ferrimagnetic"}, "notes_on_the_results": {"notes": ["Both edges belong to the minority spin.", "The remaining notes are on the crystal's structure and ground state.", "The crystal's structure is within 0.1 Å of space group C2.", "The crystal's relaxation began in space group I4_132 with 80 atoms in the primitive cell, and didn't keep that symmetry."]}, "run_times": {"this_property": ["HSE06 single point with band energies (80 atoms, 8 k-points, bands at 2 k-points, spin-polarised): 5.4 min on 32 vCPUs (AMD EPYC)."]}}